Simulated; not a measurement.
{"series": "H between the atoms in Ge, at each charge, as a scatterer of heat", "what_changes": "the charge", "about": "These values are gathered from the members' own records, and the series may have further members that aren't given here. A pair of members is compared in the methods that have both. The methods disagree on it if two put it in opposite orders, each by more than any stated margin, and it's otherwise too close to tell if one is within that margin. Signs are counted likewise. A percentage is null where the mean size is within the margin. Agreement between methods doesn't show that they're right.", "quantities": [{"quantity": "the thermal resistivity that 1e20 defects per cm³ add at 300 K, in m K/kW", "methods_and_checks": ["Each value is from VASP's force constants in that method, our T-matrix for one defect, and phono3py's Boltzmann equation, with our own sum over the three lowest branches. HSE06 and PBEsol take part of their force constants from r²SCAN, so the three aren't independent. Scattering by free carriers is left out, and for dopants that give them the measured added resistivity is typically four times r²SCAN's. For other impurities r²SCAN's is typically off by a factor of 1.6, either way. Both missed our pass mark of 1.5. Defects nearly always lower the conductivity, so the tally of signs says little here."], "members": [{"member": "a charge of +1", "note": "It's rough in every method, for a reason that its own record gives.", "r²SCAN": 2.81, "HSE06": 2.79, "PBEsol": 3.8}, {"member": "a charge of −1", "r²SCAN": 6.56, "HSE06": 6.56, "PBEsol": 7.31}], "agreement": {"all methods": {"on_each_member's_sign": {"agree": 2, "disagree": 0}, "on_each_pair's_order": {"agree": 1, "disagree": 0}}, "HSE06 against r²SCAN": {"on_each_member's_sign": {"agree": 2, "disagree": 0}, "on_each_pair's_order": {"agree": 1, "disagree": 0}, "mean_difference": -0.01, "mean_absolute_difference_as_percent_of_the_mean_size": 0.2, "mean_absolute_difference_in_changes_between_members_as_percent_of_their_mean_size": 0.5}, "PBEsol against r²SCAN": {"on_each_member's_sign": {"agree": 2, "disagree": 0}, "on_each_pair's_order": {"agree": 1, "disagree": 0}, "mean_difference": 0.87, "mean_absolute_difference_as_percent_of_the_mean_size": 18.6, "mean_absolute_difference_in_changes_between_members_as_percent_of_their_mean_size": 6.4}}}, {"quantity": "the fall in the conductivity, as a mean over directions, at 300 K with 1e20 defects per cm³, in per cent", "methods_and_checks": ["Each value is from VASP's force constants in that method, our T-matrix for one defect, and phono3py's Boltzmann equation, with our own sum over the three lowest branches. HSE06 and PBEsol take part of their force constants from r²SCAN, so the three aren't independent. Scattering by free carriers is left out, and for dopants that give them the measured added resistivity is typically four times r²SCAN's. For other impurities r²SCAN's is typically off by a factor of 1.6, either way. Both missed our pass mark of 1.5. Defects nearly always lower the conductivity, so the tally of signs says little here."], "members": [{"member": "a charge of +1", "note": "It's rough in every method, for a reason that its own record gives.", "r²SCAN": 14.0, "HSE06": 15.1, "PBEsol": 15.5}, {"member": "a charge of −1", "r²SCAN": 27.5, "HSE06": 29.5, "PBEsol": 26.2}], "agreement": {"margin": 1.0, "all methods": {"on_each_member's_sign": {"agree": 2, "disagree": 0}, "on_each_pair's_order": {"agree": 1, "disagree": 0}}, "HSE06 against r²SCAN": {"on_each_member's_sign": {"agree": 2, "disagree": 0}, "on_each_pair's_order": {"agree": 1, "disagree": 0}, "mean_difference": 1.55, "mean_absolute_difference_as_percent_of_the_mean_size": 7.5, "mean_absolute_difference_in_changes_between_members_as_percent_of_their_mean_size": 6.7}, "PBEsol against r²SCAN": {"on_each_member's_sign": {"agree": 2, "disagree": 0}, "on_each_pair's_order": {"agree": 1, "disagree": 0}, "mean_difference": 0.1, "mean_absolute_difference_as_percent_of_the_mean_size": 6.7, "mean_absolute_difference_in_changes_between_members_as_percent_of_their_mean_size": 20.7}}}]}